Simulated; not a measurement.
{"formula": "Al2TeS4", "space_group": "I4/m", "property": "infrared spectrum", "method": {"name": "r²SCAN, from the harmonic vibrations at Γ and the Born charges", "program": "dft", "known_error": "In our tests of r²SCAN on 200 measured infrared and Raman lines of 41 crystals, half of the frequencies were within 1.6% and nine in ten within 7%, soft ones worst, but no intensity was compared with a measurement."}, "notes": ["By symmetry, the optical modes are 2Ag + 3Bg + 2Eg, seen in Raman spectra alone; 2Au + 3Eu, seen in infrared spectra alone; and Bu, seen in neither.", "Only a few kinds of bond are examined in naming a mode's motion, so it may also stretch others.", "The lines are at their harmonic, transverse frequencies. Stability away from Γ wasn't calculated. Intensities are areas, averaged over directions and for a mole of the formula as it's written. A relative one has the largest as 100, and is null where symmetry forbids the line. Brackets give the direction of the field that is absorbed. Only the main shares of the kinetic energy are given.", "The values leave out spin–orbit coupling.", "The remaining notes are on the crystal's structure and ground state.", "The gap in r²SCAN is typically 20 to 30% too narrow, by our tests."], "structure": {"cell": {"a": 7.426, "c": 6.078}, "sites": [["Al", "4d", 0, 0.5, 0.25], ["Te", "2a", 0, 0, 0], ["S", "8h", 0.152, 0.3308, 0]], "relaxed_in": "r²SCAN", "starting_structure": "a calculated one from the Alexandria database"}, "values": {"infrared_active_lines": 5, "strongest_line_cm-1": 417, "its_intensity_km_per_mol": 1874, "total_intensity_km_per_mol": 4324, "highest_polar_longitudinal_frequency_cm-1": 501, "lines": [{"frequency_cm-1": 110, "symmetry": "Eu (⊥ c)", "relative_intensity": 36, "raman_active": false, "kinetic_energy": "Te 56%, S 30%"}, {"frequency_cm-1": 126, "symmetry": "Au (∥ c)", "relative_intensity": 0, "raman_active": false, "kinetic_energy": "Te 59%, S 25%, Al 16%"}, {"frequency_cm-1": 155, "symmetry": "Eg", "relative_intensity": null, "raman_active": true, "kinetic_energy": "S 50%, Al 50%"}, {"frequency_cm-1": 192, "symmetry": "Eu (⊥ c)", "relative_intensity": 39, "raman_active": false, "kinetic_energy": "S 91%"}, {"frequency_cm-1": 199, "symmetry": "Ag", "relative_intensity": null, "raman_active": true, "kinetic_energy": "S 100%"}, {"frequency_cm-1": 201, "symmetry": "Bg", "relative_intensity": null, "raman_active": true, "kinetic_energy": "S 95%"}, {"frequency_cm-1": 295, "symmetry": "Bg", "relative_intensity": null, "raman_active": true, "kinetic_energy": "S 72%, Al 28%"}, {"frequency_cm-1": 309, "symmetry": "Bu", "relative_intensity": null, "raman_active": false, "kinetic_energy": "S 100%"}, {"frequency_cm-1": 370, "symmetry": "Ag", "relative_intensity": null, "raman_active": true, "kinetic_energy": "S 100%"}, {"frequency_cm-1": 373, "symmetry": "Eg", "relative_intensity": null, "raman_active": true, "kinetic_energy": "Al 50%, S 50%", "motion": "stretches Al–S"}, {"frequency_cm-1": 417, "symmetry": "Eu (⊥ c)", "relative_intensity": 100, "raman_active": false, "kinetic_energy": "Al 61%, S 38%", "motion": "stretches Al–S"}, {"frequency_cm-1": 426, "symmetry": "Au (∥ c)", "relative_intensity": 55, "raman_active": false, "kinetic_energy": "Al 66%, S 33%", "motion": "stretches Al–S"}, {"frequency_cm-1": 509, "symmetry": "Bg", "relative_intensity": null, "raman_active": true, "kinetic_energy": "Al 68%, S 32%", "motion": "stretches Al–S"}]}, "ground_state": {"method": "r²SCAN", "program": "dft", "energy_above_hull_meV_per_atom": 21, "magnetic_order": "none"}, "notes_on_the_results": {"notes": ["The Born charges, as means over directions and each element's atoms, are 2.64 for Al, 3.17 for Te and −2.11 for S. A line's dipole needn't follow from the mean Born charges, since their principal values run from −0.20 to 4.85 for Te and from −3.78 to −1.01 for S."]}, "run_times": {"this_property": ["r²SCAN DFPT Γ-point phonons, permittivity and Born charges with their ground state (7 atoms, 96 k-points, further k-points of its own for the field's response): 10 s on 16 vCPUs (AMD EPYC)."]}}